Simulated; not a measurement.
{"formula": "Na3AgS2", "space_group": "Ibam", "property": "phonon spectrum", "method": {"name": "harmonic phonons by finite displacements in r²SCAN", "program": "The DFT code for the forces and phonopy 4.13 for the interpolation, with our own scripts for the force constants and sums", "known_error": "In our tests of r²SCAN on insulators without moments, the highest optical frequency at Γ, without any longitudinal shift, was typically 1.3% from the measured one (91 crystals) and the entropy at 298 K 1.2% (62), with nine in ten within about 6 and 4%, but one soft polar mode was 30% too low."}, "notes": ["The force constants are from frozen waves at 5 distinct wavevectors, on a superlattice that is at least 12 Å across.", "The LO–TO splitting is from Born charges and ε∞ found by perturbation theory with r²SCAN.", "The optical frequencies at Γ are without the shift of the longitudinal modes.", "The sums over the modes are given whether or not the crystal survives to each temperature, and leave out anharmonicity and thermal expansion.", "An instability between the calculated wavevectors could be missed, as could a weak one to a uniform strain.", "The Debye temperature is that of a Debye spectrum with the same mean frequency, and can lie far from the usual one, which rests on the sound waves.", "The dispersion's lines are in the reciprocal axes of the conventional cell, and run from Γ up to the wave that doubles the primitive cell. A point with * is interpolated, which is least sure for the lowest branches, and can make a real mode imaginary. At ζ = 0 the longitudinal modes have their shift for that direction.", "Wavevectors q are in the reciprocal axes of the conventional cell. After ≡ comes the shortest equivalent one.", "The remaining notes are on the crystal's structure and ground state.", "r²SCAN puts Cu's and Ag's filled d levels too high, so such a compound's gap is typically 0.6 to 1.1 eV too narrow, and can close."], "caution": "The crystal's structure or ground state is in some doubt; see the notes after the results.", "structure": {"cell": {"a": 6.4, "b": 12.566, "c": 6.876}, "sites": [["Na", "4a", 0, 0, 0.25], ["Na", "8g", 0, 0.2665, 0.25], ["Ag", "4d", 0.5, 0, 0], ["S", "8j", 0.2302, 0.1313, 0]], "relaxed_in": "r²SCAN", "starting_structure": "a measured one from the Crystallography Open Database"}, "values": {"has_imaginary_modes": false, "highest_frequency_cm-1": 339, "optical_frequencies_at_gamma_cm-1": [31, 65, 68, 74, 110, 116, 118, 122, 125, 132, 138, 139, 141, 145, 154, 166, 174, 182, 195, 208, 211, 213, 216, 220, 226, 229, 237, 246, 254, 277, 290, 310, 313], "highest_longitudinal_frequency_at_gamma_cm-1": 339, "frequencies_at_zone_boundary_cm-1": {"q = (1/2, 1/2, 0)": [18, 51, 52, 61, 65, 76, 79, 82, 97, 112, 129, 130, 133, 142, 152, 152, 157, 160, 168, 175, 181, 182, 190, 205, 209, 211, 226, 229, 232, 240, 245, 259, 287, 307, 308, 322], "q = (0, 0, 1) ≡ (0, 1, 0)": [34, 49, 49, 57, 58, 78, 79, 94, 105, 110, 121, 124, 138, 139, 140, 143, 145, 147, 149, 153, 176, 183, 208, 209, 221, 224, 232, 238, 247, 250, 250, 255, 272, 307, 311, 327], "q = (0, 1/2, 1/2)": [37, 37, 52, 52, 64, 64, 101, 101, 113, 113, 124, 124, 137, 137, 143, 143, 155, 155, 163, 163, 173, 173, 200, 200, 218, 218, 232, 232, 243, 243, 262, 262, 282, 282, 316, 316], "q = (1/2, 0, 1/2)": [37, 37, 57, 57, 64, 64, 86, 86, 106, 106, 127, 127, 139, 139, 155, 155, 162, 162, 171, 171, 183, 183, 198, 198, 214, 214, 230, 230, 238, 238, 244, 244, 286, 286, 315, 315]}, "dispersion_cm-1": {"(ζ, 0, 0)": {"ζ = 0": [0, 0, 0, 31, 65, 68, 74, 113, 116, 118, 122, 125, 132, 138, 139, 142, 145, 154, 166, 174, 182, 208, 211, 213, 213, 215, 220, 226, 229, 237, 254, 256, 277, 290, 313, 339], "ζ = 1/2*": [20, 49, 55, 61, 63, 67, 78, 95, 97, 107, 123, 132, 139, 142, 150, 153, 154, 154, 174, 176, 181, 183, 185, 209, 211, 215, 222, 226, 232, 240, 246, 259, 290, 300, 309, 326], "ζ = 1": [34, 49, 49, 57, 58, 78, 79, 94, 105, 110, 121, 124, 138, 139, 140, 143, 145, 147, 149, 153, 176, 183, 208, 209, 221, 224, 232, 238, 247, 250, 250, 255, 272, 307, 311, 327]}, "(0, ζ, 0)": {"ζ = 0": [0, 0, 0, 31, 65, 68, 74, 110, 116, 122, 123, 125, 132, 138, 139, 141, 145, 154, 166, 174, 182, 195, 208, 213, 215, 216, 220, 229, 237, 246, 254, 257, 277, 290, 310, 337], "ζ = 1/2*": [29, 32, 35, 51, 67, 68, 70, 103, 110, 122, 122, 123, 127, 131, 138, 140, 149, 153, 166, 175, 176, 180, 205, 208, 218, 226, 226, 238, 238, 248, 254, 254, 274, 298, 311, 333], "ζ = 1": [34, 49, 49, 57, 58, 78, 79, 94, 105, 110, 121, 124, 138, 139, 140, 143, 145, 147, 149, 153, 176, 183, 208, 209, 221, 224, 232, 238, 247, 250, 250, 255, 272, 307, 311, 327]}, "(0, 0, ζ)": {"ζ = 0": [0, 0, 0, 31, 65, 68, 74, 110, 116, 118, 125, 125, 132, 138, 139, 141, 145, 155, 166, 174, 182, 195, 208, 211, 213, 215, 220, 226, 237, 246, 254, 277, 285, 290, 310, 313], "ζ = 1/2*": [39, 41, 43, 45, 66, 67, 102, 104, 110, 112, 123, 132, 136, 137, 141, 142, 150, 156, 156, 164, 171, 185, 187, 210, 216, 224, 227, 228, 239, 248, 257, 271, 281, 285, 312, 317], "ζ = 1": [34, 49, 49, 57, 58, 78, 79, 94, 105, 110, 121, 124, 138, 139, 140, 143, 145, 147, 149, 153, 176, 183, 208, 209, 221, 224, 232, 238, 247, 250, 250, 255, 272, 307, 311, 327]}}, "density_of_states": {"bin_width_cm-1": 20, "percent_of_modes": [0, 5, 6, 6, 4, 7, 10, 11, 9, 6, 6, 10, 7, 2, 4, 5, 2]}, "mean_frequency_cm-1": 167, "mean_frequency_by_element_cm-1": {"Na": 167, "Ag": 83, "S": 209}, "debye_temperature_of_the_mean_frequency_K": 321, "widest_gap_cm-1": 0, "zero_point_energy_meV_per_atom": 31.1, "vibrational_free_energy_meV_per_atom": {"50 K": 30, "100 K": 26, "200 K": 6, "298 K": -26, "600 K": -164, "1000 K": -406}, "vibrational_entropy_J_per_K_mol_atoms": {"50 K": 4.6, "100 K": 12.6, "200 K": 25.8, "298 K": 34.8, "600 K": 51.7, "1000 K": 64.3}, "isochoric_heat_capacity_J_per_K_mol_atoms": {"50 K": 7.5, "100 K": 15.7, "200 K": 21.7, "298 K": 23.4, "600 K": 24.5, "1000 K": 24.8}, "isochoric_specific_heat_at_298_K_J_per_g_K": 0.583, "mean_on_site_force_constant_N_per_m": {"Na": 42, "Ag": 83, "S": 94}, "rms_displacement_along_one_axis_at_298_K_Å": {"Na": 0.142, "Ag": 0.174, "S": 0.121}, "rms_displacement_along_one_axis_at_0_K_Å": {"Na": 0.071, "Ag": 0.054, "S": 0.057}, "rms_displacement_by_axis_at_298_K_Å": {"Na": {"a": 0.142, "b": 0.146, "c": 0.138}, "Ag": {"a": 0.135, "b": 0.131, "c": 0.236}, "S": {"a": 0.115, "b": 0.118, "c": 0.131}}}, "ground_state": {"method": "r²SCAN", "program": "dft", "energy_above_hull_meV_per_atom": 0, "magnetic_order": "none"}, "notes_on_the_results": {"notes": ["The zone's boundary is listed only where a wave doubles the cell. The softest mode there has 89% of its kinetic energy on Ag, and moves the atoms mostly along c. Ag moves furthest.", "The spectrum has no gap wider than 6 cm⁻¹.", "The remaining notes are on the crystal's structure and ground state.", "Learned potentials relaxed some other structures of this formula and put them higher, and DFT didn't calculate them, so one may still be lower."]}, "run_times": {"this_property": ["r²SCAN single point, 15 runs (12 atoms, 64 k-points): 18 to 28 s each on 4 vCPUs (AMD EPYC), summing to 5.0 min.", "r²SCAN single point, 37 runs (24 atoms, 32 k-points): 11 to 18 s each on 16 vCPUs (AMD EPYC), summing to 8.8 min.", "r²SCAN DFPT permittivity and Born charges with their ground state (12 atoms, 72 k-points, further k-points of its own for the field's response): 13 s on 16 vCPUs (AMD EPYC).", "phonopy, phonon spectrum and thermal properties from given force constants (12 atoms): 4 s on 4 vCPUs (AMD EPYC).", "phonopy, phonon density of states from given force constants (12 atoms): 2 s on 4 vCPUs (AMD EPYC).", "phonopy, phonon dispersion from given force constants (12 atoms): 2 s on 4 vCPUs (AMD EPYC).", "Together these used 2.8 vCPU-hours."]}}